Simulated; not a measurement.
{"formula": "RbUBr6", "space_group": "R-3", "property": "lattice thermal conductivity", "of": {"temperature_K": 600}, "method": {"name": "the phonons' Boltzmann equation with three-phonon, four-phonon and isotope scattering but none by spins, and wave-like tunnelling between branches, on forces from r²SCAN+rVV10", "program": "The DFT code, phono3py 4.13 and FourPhonon 1.3, with our own scripts for the force constants", "known_error": "In our tests near 300 K, some in PBEsol, crystals that were too anharmonic for this method or had imaginary modes came out at 0.3 to 4 times the measured value."}, "notes": ["The crystal is taken as perfectly ordered, and any mixing of its elements on one kind of site, as in a solid solution, would usually lower the conductivity, and greatly if their masses differ widely.", "Wavevectors q are in the reciprocal axes of the conventional cell.", "The vibrations are calculated without spin–orbit coupling, which can shift them with such heavy atoms.", "The remaining notes are on the crystal's structure and ground state.", "A partly filled 5f shell has several states in r²SCAN, and a calculation can end in one that is up to 0.1 eV per atom above the lowest, with another gap and another ranking of the magnetic orders. An order of the 5f electrons can distort a crystal far more here than it really does: in our tests it strained a cubic one by 3.5%.", "The ground state's moments on uranium are the spins alone, without the orbital moments that spin–orbit coupling brings. The real moments on uranium, and their order, may be quite different, or they may vanish.", "r²SCAN puts the filled 5f levels of uranium too high and the empty ones too low, so the real gap may be much wider than r²SCAN's, as it was by 1.5 to 2 eV in our tests of three dioxides.", "With spin–orbit coupling a gap in r²SCAN+rVV10 is usually too narrow, so it needn't be nearer the real one than the gap without.", "r²SCAN+rVV10 can choose the wrong magnetic order, or give one to a crystal that really has none."], "caution": "Some of these results are doubtful; see the notes after them.", "values": {"conductivity_W_per_m_K": null}, "structure": {"cell": {"a": 10.16, "c": 9.24}, "sites": [["Rb", "3a", 0, 0, 0], ["U", "3b", 0, 0, 0.5], ["Br", "18f", 0.0565, 0.2362, 0.6709]], "relaxed_in": "r²SCAN+rVV10", "starting_structure": "a calculated one from the Alexandria database"}, "ground_state": {"method": "r²SCAN+rVV10", "program": "dft", "energy_above_hull_meV_per_atom": 0, "magnetic_order": "antiferromagnetic"}, "notes_on_the_results": {"notes": ["The conductivity isn't settled, since in displacements as large as thermal motion's at 600 K the cubic forces are 30.4% of the harmonic ones, and we trust force constants of the lattice at rest only up to 30%. The fitted force constants give no imaginary phonon.", "Its phonons' widths are on average 27.0% of their frequencies, counting none as over 100%, where we trust this perturbation theory only up to 8%. Without four-phonon scattering, whose calculated rates are unsure once they are so high, the mean width would be 11.2%. The solution itself came to 0.17 W/(m K), as a mean over directions. That and the figures below may be far off, and count as no values. In our tests, crystals that were too anharmonic mostly came out at 0.4 to 0.9 times their measured conductivities, but CuI at 4 times. The force constants were fitted to the forces in 84 randomly displaced supercells, with Born charges found by perturbation theory with PBEsol+U, on the crystal as relaxed in that, with a U of 4 eV on uranium.", "By direction, the solution came to 0.16 W/(m K) in the plane of a and b, and 0.19 along c.", "The forces are those of the antiferromagnetic state that was calculated, at 0 K. Its spins then have less symmetry than the crystal, so the fit averages the force constants over their domains, and misses the harmonic forces by 0.4%. Heat that the spins carry is left out, and so is their scattering of phonons. That scattering would lower the lattice's part, above all where the spins are disordered. In our test at 300 K, MnF₂, MnO and MnTe, and NiO and Fe₂O₃ with a U, came out at 0.7 to 1.4 times their measured conductivities, but Cr₂O₃ at 3.4 times.", "The heat capacity is 1.20 MJ/(m³ K). In displacements as large as classical thermal motion's, the cubic forces are 30% of the harmonic ones. The strongest bonds set that figure, which says little of a loosely held atom. Over all the modes, most of which carry little heat, the phonons' widths are on average 27.0% of their frequencies, and would be 11.2% without four-phonon scattering. Four-phonon collisions make 41% of the scattering of those that carry the heat.", "Half of the heat is carried by phonons below 22 cm⁻¹, and nine tenths below 210, in a spectrum that reaches 230 and whose widest gap runs from 92 to 166. Half is carried by free paths of over 1.1 nm, in modes that hold 1.7% of the heat capacity. Half is carried by phonons that are faster than 1.1 km/s, and half by those that live longer than 0.94 ps. These medians follow whichever modes still carry the heat, so more scattering can raise them.", "By frequency, in steps of 25 cm⁻¹ from zero, the shares of the heat are 56, 18, 4, 4, 0, 0, 4, 2 and 10%, with 1% above 225. By branch, counted from the lowest at each wavevector, the first 6 carry 21, 24, 24, 2, 1 and 1%, and the other 18 together 27%.", "These are the 8 modes with the largest shares of the heat on this mesh of 1,323 wavevectors, each with its number of equivalent wavevectors, its frequency, speed and lifetime, and their joint share: branch 3 at q = (1/7, 0, 1/9), ×6, 15 cm⁻¹, 2.2 km/s, 3.8 ps, 3.1%; branch 3 at q = (1/7, 0, 0), ×6, 11 cm⁻¹, 2.0 km/s, 3.5 ps, 3.0%; branch 3 at q = (0, 1/7, 1/9), ×6, 14 cm⁻¹, 2.1 km/s, 3.5 ps, 2.6%; branch 2 at q = (1/7, 0, 0), ×6, 7 cm⁻¹, 1.4 km/s, 5.8 ps, 2.5%; branch 3 at q = (0, 0, 1/9), ×2, 10 cm⁻¹, 2.4 km/s, 8.3 ps, 2.5%; branch 1 at q = (1/7, 0, 0), ×6, 5 cm⁻¹, 1.1 km/s, 6.7 ps, 1.7%; branch 1 at q = (0, 1/7, 1/9), ×6, 8 cm⁻¹, 1.4 km/s, 4.4 ps, 1.4%; branch 2 at q = (0, 0, 1/9), ×2, 5 cm⁻¹, 1.2 km/s, 17 ps, 1.4%. The modes nearest Γ also stand for the longer waves that the mesh misses, so their shares, and those of the lowest frequencies, depend on the mesh. The four-phonon rates are sampled at random, so the lifetime and share of a mode that is scattered mostly that way can be far off.", "It would be 39% higher without four-phonon scattering, the same with one isotope of each element, and the same by relaxation times. Tunnelling between modes gives 62% of it, or 0.11 W/(m K), which is left out of the shares of the heat above. Our own correction for the longest sound waves, which phono3py's mesh samples poorly, gives 4% of the conductivity. In grains of 100 nm, whose walls scatter every phonon, it is 0.17 W/(m K), or 100% as much. That includes 0.11 W/(m K) of tunnelling, which was calculated again with the walls' scattering added to the modes' widths. Of the heat in those grains, tunnelling aside, half is carried below 22 cm⁻¹ and nine tenths below 210, and the lowest three branches carry 67%. With tunnelling, the conductivity within such a grain is 0.16 W/(m K) along a, 0.16 along b and 0.19 along c. Tunnelling isn't calculated again for the mean values without four-phonon scattering and with one isotope of each element, but is held at 0.11 W/(m K).", "By the fitted force constants, the lowest optical mode at Γ is 36 cm⁻¹, moving the atoms mostly perpendicular to c, with 86% of its kinetic energy on Rb; and the lowest mode of the waves that double the cell, at q = (1/2, 0, 1/2), is 18 cm⁻¹, moving the atoms mostly perpendicular to c, with 67% of its kinetic energy on Br and 33% on U. Under 40 cm⁻¹ the fit can be off by tens of cm⁻¹, and can hide a weak instability. A mode can be low because its atoms are heavy, so these shares needn't show which atom is held most loosely.", "At 600 K its phonons are strongly damped. Heat then also shifts their frequencies, which is left out, and can change the value by a third or more.", "A separate calculation of its harmonic spectrum, by frozen waves, found no imaginary mode at its own wavevectors.", "The remaining notes are on the crystal's structure and ground state.", "The crystal's relaxation began in space group C2/m with 8 atoms in the primitive cell, and didn't keep that symmetry, though it ended within 0.03 Å of some that it had lacked."]}, "run_times": {"this_property": ["Drawing of randomly displaced supercells: 1 s on 4 vCPUs (AMD EPYC).", "r²SCAN+rVV10 single point, 88 runs (spin-polarised): from 19 s (48 atoms, 4 k-points) to 2.5 min (80 atoms, 8 k-points) on 16 vCPUs, summing to 86 min.", "PBEsol+U single point, 4 runs (16 atoms, spin-polarised): from 22 s (12 k-points, light settings) to 82 s (24 k-points) on 4 vCPUs (Intel Xeon), summing to 3.2 min.", "PBEsol+U search for the lowest filling of the orbitals, 2 runs (16 atoms, 9 k-points, spin-polarised, light settings): 20 to 94 s each on 4 vCPUs (Intel Xeon).", "PBEsol+U relaxation, 3 runs (16 atoms, spin-polarised): from 52 s (24 k-points, 5 steps) to 2.3 min (24 k-points, 7 steps) on 16 vCPUs (Intel Xeon), summing to 4.3 min.", "PBEsol+U single point with band energies, 3 runs (16 atoms, 84 k-points, spin-polarised): from 28 s (bands at 19 k-points) to 81 s (bands at 98 k-points) on 16 vCPUs (Intel Xeon), summing to 3.0 min.", "PBEsol+U DFPT permittivity and Born charges with their ground state (16 atoms, 32 k-points, 64-point k-mesh for the field's response in a reduced basis, spin-polarised): 4.6 min on 16 vCPUs (Intel Xeon).", "phono3py and FourPhonon, phonon Boltzmann transport with three-phonon scattering and randomly sampled four-phonon processes, after a fit of force constants to given forces (8 atoms, 1,323 three-phonon q-points): 2.5 min on 16 vCPUs (AMD EPYC).", "Together these used 27 vCPU-hours."]}}